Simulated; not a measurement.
{"formula": "SrNi4In", "space_group": "F-43m", "property": "optical response and colour of a metal", "method": {"name": "r²SCAN", "program": "dft", "known_error": "In our tests on 21 metals, its reflectance near 633 nm missed the measured one by 4 percentage points in the median, but by 19 to 28 in copper, TiN and AuAl₂, and in an earlier test by 38 in VN."}, "notes": ["The spectrum is that of independent particles, without local fields or spin–orbit coupling. The free electrons' damping isn't calculated, but taken as 0.1 eV. The transitions between bands are smeared by 0.1 eV, and their lifetimes, which would smooth peaks and dips, are left out.", "A reflectance is a flat surface's at normal incidence, and the colour is that of its mirror reflection in daylight. They and ε are means over polarisations. The film is free-standing and has that mean ε, and the sunlight is AM1.5G. The sphere is far smaller than the wavelength, and a value for a range is a mean over photon energy. The dip is the lowest clear local minimum from 390 to 750 nm, and its place is only rough.", "These are the figures of the magnetic order that is given, and can change much with that order. The plasma energy and colour can be far off if the moments are false.", "The lowest plasmon is taken as the first energy at which ε₁ rises through zero with an ε₂ under 2, or under 5 if that zero is sharp. The strongest peak of energy loss can lie far higher. Over 8 eV ε₁ often grazes zero, so the plasmon can be many eV wide, and another zero could have counted. Its energy hasn't been tested against measurement."], "caution": "The crystal's structure or ground state is in some doubt; see the notes after the results.", "values": {"unscreened_plasma_energy_of_free_electrons_eV": 3.1, "lowest_plasmon_eV": 9.46, "interband_onset_eV": null, "reflectance_percent": {"450 nm": 40, "550 nm": 59, "633 nm": 68, "650 nm": 69}, "permittivity_at_633_nm": {"ε1": -12, "ε2": 14}, "dip_in_reflectance": {"wavelength_nm": 390, "reflectance_percent": 35}, "interband_ε2": {"0.5 eV": 60, "0.75 eV": 67, "1 eV": 54, "1.25 eV": 41, "1.5 eV": 32, "2 eV": 13, "3 eV": 8.0, "5 eV": 6.2}, "plasmonic_quality_−ε1/ε2_at_633_nm": 0.82, "colour_CIELAB": {"L*": 81, "a*": 2, "b*": 19, "C*": 19}, "sunlight_absorbed_by_an_opaque_piece_percent": 37, "daylight_through_a_10_nm_film_percent": 37, "absorption_of_a_small_sphere_in_water_um2_per_um3": {"400 to 700 nm": 24, "700 to 1350 nm": 3.8}, "mean_interband_ε2_from_800_to_2500_nm": 52}, "structure": {"cell": {"a": 7.127}, "sites": [["Sr", "4a", 0, 0, 0], ["Ni", "16e", 0.623, 0.623, 0.623], ["In", "4c", 0.25, 0.25, 0.25]], "relaxed_in": "r²SCAN", "starting_structure": "a calculated one from the Alexandria database"}, "ground_state": {"method": "r²SCAN", "program": "dft", "energy_above_hull_meV_per_atom": 167, "magnetic_order": "ferromagnetic"}, "notes_on_the_results": {"notes": ["The mean ε₁ first rises through zero at 0.44 eV, but with an ε₂ of 74 that is too damped to count as a plasmon. The lowest zero that is sharp, or has little loss, is the plasmon at 9.46 eV.", "Up to 8 eV, the mean ε₂ of the transitions between bands has local peaks of 12 at 3.4 eV and 8.6 at 5.4 eV. It is already over 1 at 0.3 eV, the lowest energy that is looked at, so no onset is given. A clear window, in which it stays under 1 just above the plasmon, is looked for only where the plasmon lies under 5 eV.", "Between 0.5 and 5 eV, a small sphere of it in water absorbs with its most prominent peak at 4.60 eV, where its cross-section for each volume is 76 μm² per μm³ and ε is −1.4 + 5.7i. The sphere's plasmon needs ε₁ near −3.5 and a small ε₂.", "The remaining notes are on the crystal's structure and ground state.", "DFT often gives a metal weak moments that the real one lacks, so this one's may not be real."]}, "run_times": {"this_property": ["r²SCAN single point with independent-particle optics (6 atoms, 1,024 k-points, 103 bands, k·p interpolation between the k-points, spin-polarised): 91 s on 4 vCPUs (AMD EPYC)."]}}